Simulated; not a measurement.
{"formula": "Ba3FeSn2O9", "space_group": "P-3m1", "property": "magnetic ordering temperature, exchange couplings and magnons", "method": {"name": "r²SCAN linear response, with a classical Monte Carlo", "program": "The DFT code and UppASD 6.0.2"}, "notes": ["The spins are turned slightly, with all the electrons free to relax, and the energy is mapped on E = −Σ J e·e over pairs of unit vectors, so a positive J favours parallel spins.", "The response leaves out the U with which the crystal was relaxed.", "The Curie–Weiss temperature is much rougher than an ordering temperature, and can have the wrong sign where couplings compete.", "A coupling's neighbours are the number of such pairs that an atom of its first site has, on average.", "The values leave out spin–orbit coupling.", "The remaining notes are on the crystal's structure and ground state.", "r²SCAN+U can choose the wrong magnetic order, or give one to a crystal that really has none."], "caution": "Some of these results are doubtful; see the notes after them.", "values": {"curie_temperature_K": 261, "mean_field_temperature_K": 416, "curie_weiss_temperature_K": 416, "model_keeps_the_order": true, "magnon_bandwidth_meV": 82, "spin_wave_stiffness_meV_Å2": 206, "exchange_stiffness_pJ_per_m": 1.6, "mean_spins_with_what_they_induce_μB": {"Fe": 4.0}, "chief_couplings": [{"pair": "Fe–Fe", "distance_Å": 5.77, "neighbours": 6, "J_meV": 18.0}, {"pair": "Fe–Fe", "distance_Å": 9.13, "neighbours": 12, "J_meV": 0.35}, {"pair": "Fe–Fe", "distance_Å": 9.99, "neighbours": 6, "J_meV": -0.48}]}, "structure": {"cell": {"a": 5.766, "c": 7.081}, "sites": [["Ba", "1a", 0, 0, 0], ["Ba", "2d", "1/3", "2/3", 0.3383], ["Fe", "1b", 0, 0, 0.5], ["Sn", "2d", "1/3", "2/3", 0.8301], ["O", "3e", 0.5, 0, 0], ["O", "6i", 0.1632, 0.8368, 0.6615]], "relaxed_in": "r²SCAN+U (U = 2.5 eV on Fe)", "starting_structure": "a calculated one from the Alexandria database"}, "ground_state": {"method": "r²SCAN+U", "program": "dft", "energy_above_hull_meV_per_atom": 43, "magnetic_order": "ferromagnetic"}, "notes_on_the_results": {"notes": ["An oxide or a halide without a gap is often a false metal, whose couplings can be far from the real crystal's.", "In this calculation it is a metal.", "All of one atom's couplings add up to: Fe +107 meV. The model fades them out between 12 and 24 Å, and each sum is of the faded ones, though the chief couplings are given whole.", "In the model this order is stable against every small turn, so no spiral, canting or other order lies lower.", "The magnons are from linear spin-wave theory without anisotropy. Their stiffness is the geometric mean of three principal values that run from 57 to 390 meV Å². The higher magnons would be broadened by the electrons' spin flips.", "The response is on a k-mesh of 525 points, with a smearing of 0.1 eV.", "A metal's distant couplings converge slowly. In our test on 142 metals of up to 16 atoms, by the force theorem, a k-mesh 1.5 times as fine, with the couplings faded out by 36 Å, changed the mean-field temperature by a median 1%. It changed those stiffnesses and magnon speeds that we would give as values by a median 3%, and one in ten by over 14%, and it reversed the order's stability against small turns in 9 of the metals.", "The remaining notes are on the crystal's structure and ground state.", "The Fe ions lie on a symmetry axis and, by a rough count from the net moment, may have their d level partly filled, and no run started from a Jahn–Teller distortion that alternates from ion to ion. So r²SCAN+U could have missed a gap that needs such a distortion, or an order of the orbitals or charges.", "The ground state's Fermi level lies about 0.5 eV below a gap of about 1.7 eV, with 1 hole between them for every 15 atoms.", "The crystal comes out as a metal with its U, which suits insulators: a U favours moments, and an order of charges or orbitals that would open a gap can be missed."]}, "run_times": {"this_property": ["r²SCAN single point (15 atoms, 100 k-points, spin-polarised, light settings): 22 s on 4 vCPUs (AMD EPYC).", "r²SCAN single point with exchange couplings (15 atoms, 525 k-points, spin-polarised): 6.0 min on 4 vCPUs (Intel Xeon).", "UppASD, classical Heisenberg Monte Carlo temperature scan with the model's ground state and spin waves (1 spin and 135 couplings per cell, supercells of some thousands of spins): 2.4 min on 2 vCPUs (AMD EPYC).", "Together these used 30 vCPU-minutes."]}}